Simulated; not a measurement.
{"step": "CHCHCH* → C2H2* + CH*", "face": "Mo(110)", "about": "Part of a network of reactions for the thermal atomic layer deposition of Mo on itself. The slab was cut from the crystal at rev-vdW-DF2's lattice (a = 3.149 Å), and is 6.7 Å thick, with its lowest 50% of atoms held. In rev-vdW-DF2's tests of this slab with Cl, CO and an adatom, a finer k-mesh than the energies' moved an energy of adsorption by up to 0.03 eV (1.5%), a wider cell (where the site was the same) by 0.02 eV (0.8%), and more held layers by 0.02 eV (0.9%), where the percentages are of those energies' mean size. ", "method": "Plane-wave PAW DFT in our DFT code. rev-vdW-DF2 made the structures and vibrations, from starts that learned potentials proposed, and r²SCAN+rVV10, optB88-vdW and RPBE are single points on those structures. optB88-vdW is close kin to rev-vdW-DF2, so their agreement shows little, and RPBE has no dispersion, so it binds large fragments too weakly. A star marks what is adsorbed. Each fragment is alone in its cell on a clean face, where a film that grows is crowded and rough. Energies are electronic, with no zero-point energy unless they say so. The slab is Mo64, with its lowest 32 atoms held, in a cell of 1.12 nm² by 22.5 Å, with a dipole correction. Its k-mesh is 2×2 shifted for structures and 3×3 for energies, which are extrapolated from a Gaussian smearing of 0.2 eV. Each energy had a search for lower electronic states. rev-vdW-DF2's also tested for a magnet, and the other methods have spin only where it found one. Wavenumbers are with the slab held still, so by the reduced mass the stretch of a bond to one of its atoms is too low, by up to about half where that atom is much the lighter. Reactants and products are each at their lowest found, and apart, from runs that aren't among those timed here. Atoms count as bonded within 1.22 times the sum of their covalent radii plus 0.1 Å, and hollows of different stacking aren't told apart.", "search": "The learned potential PET-MAD began 18 scans and 40 guesses with the bonds half made, and refined the lowest, which it also tried at 24 other places. Another learned potential climbed from 32 copies of the lowest tops. DFT tried 1 of the lowest paths, and a lower one may exist. Moves between sites and conformers are taken to be faster than the step. One calculator jumped between all these structures, which is the likely cause of any warning on its trajectory's energy.", "known_errors": ["Against 15 barriers of small molecules on Ru, Rh, Ir and NiAl, derived from measurements (three are those of functionals that match molecular beams, one of them RPBE), the mean absolute error was 0.41 eV (46% of the mean size) in rev-vdW-DF2, 0.50 (55%) in r²SCAN+rVV10, 0.35 (39%) in optB88-vdW and 0.16 (18%) in RPBE. On average rev-vdW-DF2 put the 7 from the gas 0.56 eV (77%) too low, the 5 splittings on the surface 0.29 eV (31%) too low and the 3 recombinations 0.28 eV (22%) too high. In rev-vdW-DF2, 29 differences between them of over 0.2 eV (0.87 on average) were 58% off, and 86% had the right sign. So rev-vdW-DF2 missed our pass mark (0.2 eV and 25%, with differences under 50% off and 85% right in sign). RPBE met it. Trends between faces are barely tested. No measured case had a halogen, a precursor or a large ligand, or was on Mo or a silicide.", "A random 162 steps were searched again on PET-MAD alone, about three times as hard and from another seed. In rev-vdW-DF2 its top was over 0.1 eV lower (about 14% of a typical barrier) in 24, and that much higher in 11. Only 10 of the lower ones were converged saddles that lead to the products, and those were at most 0.5 eV lower.", "As a test of the program alone, VASP made r²SCAN+rVV10 single points on the same structures for 1099 steps of smaller fragments without spin. Its barriers differed from our DFT code's by a mean 0.004 eV (0.6% of their mean size), and by at most 0.03."], "outcome": "The top is a saddle that was converged on DFT's forces, with a negative curvature along its mode. DFT relaxations from its two sides gave the structures before and after it. Those could stop at 0.05 eV/Å, so either may be a shelf and no true minimum.", "top_above_the_reactants_eV": {"rev-vdW-DF2": 0.17, "r²SCAN+rVV10": 0.15, "optB88-vdW": 0.18, "RPBE": 0.16, "range": "0.03 eV, 18% of their mean size (0.03 eV without RPBE)"}, "reaction_energy_eV": {"rev-vdW-DF2": -1.16, "r²SCAN+rVV10": -1.32, "optB88-vdW": -1.18, "RPBE": -1.22, "range": "0.16 eV, 13% of their mean size (0.16 eV without RPBE)", "signs": "agree"}, "rates": {"about": "By transition-state theory, at kT/h over the highest in free energy of the top and the two sides, with no tunnelling, diffusion or count of equivalent paths. Where two fragments meet, a constant is per site, and is to be multiplied by both coverages. The adsorbate's atoms vibrate harmonically on a rigid slab, with imaginary modes and those under 50 cm⁻¹ raised to that, which understates the entropy of what is loosely bound.", "°C": [200, 300, 400], "forward": {"rev-vdW-DF2_zero_point_change_to_the_top_eV": -0.02, "rev-vdW-DF2_prefactor_over_the_top_at_300_°C_per_s": "7.0e+12", "log10_rate_constant_per_s": {"rev-vdW-DF2": [11.2, 11.5, 11.7], "r²SCAN+rVV10": [11.5, 11.8, 11.9], "optB88-vdW": [11.1, 11.5, 11.7], "RPBE": [11.4, 11.6, 11.9], "range": [0.4, 0.3, 0.2], "range_without_RPBE": [0.4, 0.3, 0.2]}}, "backward": {"rev-vdW-DF2_zero_point_change_to_the_top_eV": 0.01, "rev-vdW-DF2_prefactor_over_the_top_at_300_°C_per_s": "5.7e+12", "log10_rate_constant_per_s": {"rev-vdW-DF2": [-1.6, 0.9, 2.7], "r²SCAN+rVV10": [-3.0, -0.2, 1.7], "optB88-vdW": [-1.9, 0.7, 2.5], "RPBE": [-2.0, 0.6, 2.4], "range": [1.4, 1.1, 1.0], "range_without_RPBE": [1.4, 1.1, 1.0]}}}, "in_rev-vdW-DF2": {"apart": {"CHCHCH*": "C to 3 Mo (×3)", "CH*": "C to 4 Mo", "C2H2*": "C to 3 Mo (×2)"}, "along_the_path": {"before": {"eV_against_the_top_on_the_structures_mesh": -0.16, "parting_C1–C3_Å": 1.53, "bonded": "C to 3 Mo (×3)"}, "top": {"eV_against_the_top_on_the_structures_mesh": 0.0, "parting_C1–C3_Å": 1.84, "bonded": "C to 3 Mo (×3)"}, "after": {"eV_against_the_top_on_the_structures_mesh": -0.86, "parting_C1–C3_Å": 2.89, "bonded": "C to 3 Mo (×3)"}}, "at_the_top": {"bonds_to_the_slab_Å": {"C1–Mo(s)": [2.13, 2.15, 2.29], "C3–Mo(s)": [2.24, 2.34, 2.42], "C5–Mo(s)": [2.18, 2.23, 2.26]}, "own_bonds_Å": {"C1–H2": 1.1, "C1–C3": 1.84, "C3–H4": 1.1, "C3–C5": 1.47, "C5–H6": 1.1}, "bader_charge_e": -1.72, "bader_charges_e": {"C1": -0.81, "H2": 0.06, "C3": -0.41, "H4": 0.06, "C5": -0.68, "H6": 0.06}, "work_function_eV": {"clean": 4.84, "with_it": 4.45}, "d_band_centre_of_the_bonded_atoms_when_clean_eV": -0.21, "largest_move_of_a_slab_atom_Å": 0.15, "wavenumbers_cm-1": "352i 270 296 330 386 436 493 512 677 731 845 881 1017 1035 1185 2940 2990 3005", "structure_Å": "C1 0.00 0.00 1.40; H2 0.08 -0.31 2.45; C3 0.02 1.82 1.68; H4 0.45 1.81 2.69; C5 -1.17 2.68 1.54; H6 -1.60 3.01 2.50; Mo(s) -0.62 -1.54 0.06; Mo(s) -1.61 0.99 0.11; Mo(s) 1.33 1.02 0.05; Mo(s) 0.30 3.52 0.09; Mo(s) -2.46 3.59 0.05"}}, "run_times": ["a search for a fragment's poses with the learned potential PET-MAD (70 atoms): 257 s on 16 vCPUs (AMD EPYC).", "a search for a step's saddles with the learned potential PET-MAD (70 atoms): 595 s on 16 vCPUs (AMD EPYC).", "rev-vdW-DF2 search for a saddle and its ends in our DFT code, with the learned potential PET-MAD choosing the steps (70 atoms): 434 s on 16 vCPUs (AMD EPYC).", "rev-vdW-DF2 relaxation of a slab in our DFT code (64 atoms): 29 s on 16 vCPUs (AMD EPYC).", "rev-vdW-DF2 single point on a slab in our DFT code, with a search for lower electronic states, 3 runs (64 to 70 atoms): 19 to 369 s each on 16 vCPUs (AMD EPYC).", "r²SCAN+rVV10 single point on a slab in our DFT code, with a search for lower electronic states, 2 runs (64 to 70 atoms): 123 to 165 s each on 16 vCPUs (AMD EPYC).", "optB88-vdW single point on a slab in our DFT code, with a search for lower electronic states, 2 runs (64 to 70 atoms): 37 to 66 s each on 16 vCPUs (AMD EPYC).", "RPBE single point on a slab in our DFT code, with a search for lower electronic states, 2 runs (64 to 70 atoms): 32 to 35 s each on 16 vCPUs (AMD EPYC).", "searches for saddles and their ends with a learned potential, and not DFT (70 atoms): 20 s on one shared H100.", "rev-vdW-DF2 force constants of an adsorbate by finite differences in our DFT code (70 atoms): 505 s on 16 vCPUs (AMD EPYC)."]}